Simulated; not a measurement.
{"formula": "Pu2H2TeSe", "space_group": "P-3m1", "property": "relaxed structure and formation energy", "method": {"name": "r²SCAN", "program": "dft", "known_error": "On compounds of Pa to Cm in our tests, with or without rVV10, it missed over 50 measured formation enthalpies by 0.07 to 0.08 eV per atom and 147 volumes by 2.2% on average."}, "notes": ["A learned potential took the relaxation's first steps, and DFT finished it. No distortion of lower symmetry was looked for, except any that an order of spins or orbitals brings, so the crystal may be unstable against one.", "The values with spin–orbit coupling rest on a further run, with no atom moved and the spins started along c. All the others leave it out. With Pa to Cm we haven't tested the coupling's effect on the formation energy against measurement, and it can differ much between functionals and between programs.", "The hull is built from a list of measured and predicted phases of these elements, in the same method. Most of those were relaxed by a learned potential and then loosely by DFT, which in a few left the potential's cell as it was.", "In our tests the cohesive energies of Th to Cm missed by up to 1 eV per atom.", "The density takes Pu's mass number as 244.", "The states at the Fermi level are averaged over about 0.1 eV.", "The formation energy leaves out zero-point energy, which matters with so much hydrogen.", "Our list of phases has no other structure of this formula, so none was compared.", "A partly filled 5f shell has several states in r²SCAN, and a calculation can end in one that is up to 0.1 eV per atom above the lowest, with another gap and another ranking of the magnetic orders. In our tests, r²SCAN's volumes for metals with moments on plutonium ran from 6% too small to 10% too large.", "The moments on plutonium are the spins alone, without the orbital moment, which opposes the spin and is usually as large or larger. The real moments on plutonium, and their order, may be quite different, and in many such metals they vanish. With five 5f electrons plutonium's real moment is about 1 μB at most, and with six it is zero, so a larger spin here doesn't mean a larger real moment.", "Plutonium has no stable isotope, so this crystal is radioactive.", "DFT can miss strong correlation in the 5f bands of plutonium, so the real states at the Fermi level may be quite different.", "r²SCAN can give a metal moments that are too large, or that the real one lacks, and can choose the wrong order."], "caution": "Some of these results are doubtful; see the notes after them.", "values": {"formation_energy_eV_per_atom": -1.286, "energy_above_hull_meV_per_atom": 12, "cohesive_energy_eV_per_atom": 3.94, "band_gap_eV": 0.0, "states_at_fermi_level_per_eV_per_atom": 0.35, "unenhanced_sommerfeld_coefficient_mJ_per_K2_per_mol_of_atoms": 0.82, "density_g_per_cm3": 10.05, "volume_Å3_per_atom": 19.18, "magnetic_order": "ferromagnetic", "kind_of_order_is_decided_in_this_method": false, "net_moment_μB_per_formula_unit": 10.0, "formation_energy_with_spin_orbit_eV_per_atom": -1.265, "band_gap_with_spin_orbit_eV": 0.0, "states_at_fermi_level_with_spin_orbit_per_eV_per_atom": 0.44, "dimensions_of_bonding": 3, "is_polar": false, "nearest_neighbours_Å": {"Pu–H": 2.31, "Pu–Se": 3.01, "H–Te": 3.15}, "neighbours": {"Pu": "3 H at 2.31 Å, 3 Se at 3.01 Å and 3 Te at 3.20 Å", "H": "3 Pu at 2.31 Å", "Te": "6 H at 3.15 Å and 6 Pu at 3.20 Å", "Se": "6 Pu at 3.01 Å"}, "lowest_mixture_of_other_formulas": [{"formula": "PuHSe", "space_group": "P6_3/mmc", "share_of_atoms": 0.5, "formation_energy_eV_per_atom": -1.439, "structure_is_by_analogy": true}, {"formula": "PuHTe", "space_group": "P-6m2", "share_of_atoms": 0.5, "formation_energy_eV_per_atom": -1.157, "structure_is_from": "Alexandria"}], "energy_above_that_mixture_meV_per_atom": 12}, "structure": {"cell": {"a": 4.006, "c": 8.281}, "sites": [["Pu", "2d", "1/3", "2/3", 0.2667], ["H", "2d", "1/3", "2/3", 0.7422], ["Te", "1a", 0, 0, 0], ["Se", "1b", 0, 0, 0.5]], "relaxed_in": "r²SCAN", "before_relaxation": {"source": "a calculated one from the Alexandria database", "left_out_as_compressed": true, "compared_with": "the relaxed cell, which is over 3% larger"}}, "notes_on_the_results": {"notes": ["Through its 3 H, 3 Te and 3 Se, Pu shares faces with 6 Pu, edges with 6 Pu, and corners with 6 Pu.", "The formation energy is relative to distorted δ-Pu (not its usual form, antiferromagnetic in r²SCAN, unlike the real metal), H₂ molecules, trigonal Te and trigonal Se.", "The magnetic order is undecided, since an order that lay near or below parallel spins in rougher runs has no final run on this structure.", "A distortion to a lower symmetry strains the crystal by up to 0.3% and shifts atoms by up to 0.02 Å, which is averaged out in the structure that is given. Before that averaging, Pu has 3 H (1 at 2.30, 1 at 2.31 and 1 at 2.33 Å).", "With spin–orbit coupling it has no gap, as the last band that the electrons could fill and the next, of both spins together, touch. Without it there is none, as they overlap by at least 0.05 eV."]}, "run_times": {"relaxation_and_ground_state": ["The learned potential PET-OMat, first guess at the structure, which DFT may not use (6 atoms): 13 s on 4 vCPUs (AMD EPYC).", "r²SCAN single point, 9 runs (spin-polarised): from 13 s (6 atoms, 108 k-points) to 1.8 min (6 atoms, 882 k-points) on 4 vCPUs, summing to 7.1 min.", "r²SCAN single point, 13 runs (spin-polarised): from 19 s (6 atoms, 1,152 k-points) to 8.6 min (24 atoms, 144 k-points, light settings) on 16 vCPUs, summing to 27 min.", "r²SCAN relaxation, 6 runs (spin-polarised): from 41 s (6 atoms, 450 k-points, 7 steps) to 8.0 min (24 atoms, 48 k-points, 6 steps) on 16 vCPUs (AMD EPYC), summing to 30 min.", "r²SCAN relaxation (24 atoms, 96 k-points, spin-polarised, 6 steps): 57 min on 32 vCPUs (Intel Xeon).", "r²SCAN relaxation, with its SCF unconverged (24 atoms, 96 k-points, spin-polarised): 11 min on 16 vCPUs (Intel Xeon).", "r²SCAN single point with band energies, 2 runs (6 atoms, 784 k-points, spin-polarised): 52 s (bands at 482 k-points) and 1.8 min (bands at 16 k-points) on 16 vCPUs.", "r²SCAN single point with density of states (6 atoms, 192 k-points, 1,536-point k-mesh for the density of states, spin-polarised): 31 s on 16 vCPUs (AMD EPYC).", "r²SCAN+SOC single point with density of states (6 atoms, 192 k-points, 1,536-point k-mesh for the density of states): 2.5 min on 16 vCPUs (Intel Xeon).", "r²SCAN+SOC single point with band energies (6 atoms, 192 k-points, bands at 19 k-points): 48 s on 16 vCPUs (AMD EPYC).", "Together these used 51 vCPU-hours."]}}